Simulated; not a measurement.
{"property": "binding energies and charge levels of a defect pair", "host": "zinc-blende GaP", "formula": "GaP", "space_group": "F-43m", "defect": "Cd on a site of Ga next to O on a site of P", "symbol": "Cd_Ga–O_P", "method": "The defects' values and the gaps are calculated by DFT, and not measured. The main ones are the hybrid HSE06's, with r²SCAN's beside them where those were obtained. The program is the DFT code, a plane-wave PAW code, at 420 eV, with one mean-value k-point in each supercell. In every functional the cell is held at r²SCAN's lattice, and the host's sites and the distances between them are r²SCAN's. At each charge r²SCAN relaxed many starts in the small cell (sites, bonds made or broken, spins and random moves), and the best of those in the main cell. HSE06 then relaxed the best few at the charges that might be stable, with further starts where a carrier might settle on one atom. In the main cell the lowest states' energies add r²SCAN's change from that k-point to a 2×2×2 mesh. Charged cells have Kumagai and Oba's correction (Phys. Rev. B 89, 195205), by our own code, with the static permittivity. Band edges are the perfect crystal's in the same functional, a hybrid's from a coarse mesh plus r²SCAN's change to a fine one, and they aren't shifted to the measured gap. As a check of the size, r²SCAN's lowest structures were relaxed again in the large cell. There is no spin–orbit coupling, dispersion term or vibrational energy. Each run's spin is collinear and fixed. Open shells with no net spin were tried only on dangling bonds in a covalent crystal, or where some moments had turned over by themselves. Holes on separate anions were mostly tried only with parallel spins, so their net spin is undecided.", "known_error": "Against 60 measured levels of pairs, most of them in Si and none a deep one in an oxide, this method's HSE06 missed by 0.09 eV on average and by at most 0.42, so close levels or spins may be in the wrong order, and 14 of the 60 came out metastable or at or beyond a band's edge. Against 18 measured binding energies HSE06 missed by 0.21 eV on average and by at most 0.74, nearly always binding too strongly. Other functionals' values weren't checked against measurements. Levels in wide-gap oxides and nitrides are probably less sure, since they move with the share of exact exchange. The large cell moved about 95% of r²SCAN's levels and bindings by 0.09 eV or less, though it tends to move a layered host's further. Searching 61 defects again, with three times the random moves, found a lower state in HSE06 for 5 of them, by 0.2 to 0.5 eV, and at 7 of 183 stable charges.", "definitions": "The two parts are nearest neighbours of their kinds of site, and an interstitial lies beside its partner or on an atom beside it. A binding energy is the separate parts' energy less the pair's, so it's positive where they attract. At a fixed charge the parts share it in the cheapest way that their counted states allow, which may leave a hole (h⁺) or an electron (e⁻) to the crystal. At a given Fermi level each has its own stable charge, and electrons come and go at that level. A neutral defect is the lowest of its neutral state and its charged ones with their carriers given to the crystal, at the band's edge or self-trapped. Each charge has the lowest sites, shape and spin that were found for it, so a level may join states on unlike sites. Levels are thermodynamic. Stable charges, structures and unlabelled values are HSE06's. A level at or just beyond an edge is of a localised state, and may lie inside the real gap, above all where HSE06's is too narrow. Another functional's values are for the same charges, from its own valence band, and may lie outside its own gap. They're left out where no such state was obtained in it, or its lowest isn't counted. A state isn't counted if a carrier has over 30% of its weight spread on the far half of the atoms, so shallow, hydrogen-like levels are missing, and such a donor or acceptor shows as charged across the gap. Nor is one in which the host breaks down at an extreme charge, by joining its anions with more holes than the parts bring or by further atoms leaving their sites, though most that have a milder charge's shape do count, as do most pairs with v_O at +2. Such states weren't searched in full. A state's energy is its cell's less the perfect cell's, with its electrons exchanged at the valence band's top and no reservoir for its atoms. Its nearest atoms are in Å from its middle. An atom's moment is the spin in its share of the cell, which can be a neighbour's dangling bond's. A small v is a vacancy.", "notes_with_values_in_HSE06_unless_they_name_another_method": [], "band_gap_eV": {"HSE06": 2.24, "r2SCAN": 1.84}, "binding_energies": {"at_fixed_charge": [{"reaction": "Cd_Ga(-1) + O_P(+1) → Cd_Ga–O_P(0)", "binding_eV": {"HSE06": 1.13, "r2SCAN": 1.14, "r2SCAN_in_the_large_cell": 1.14}}, {"reaction": "Cd_Ga(-1) + O_P(-1) → Cd_Ga–O_P(-2)", "binding_eV": {"HSE06": 0.22, "r2SCAN": 0.28, "r2SCAN_in_the_large_cell": 0.28}}], "by_fermi_level_in_HSE06": [{"fermi_level": "the valence band's top", "reaction": "Cd_Ga(-1) + O_P(+1) → Cd_Ga–O_P(0)", "binding_eV": {"HSE06": 1.13}}, {"fermi_level": "mid-gap", "reaction": "Cd_Ga(-1) + O_P(+1) → Cd_Ga–O_P(0)", "binding_eV": {"HSE06": 1.13}}, {"fermi_level": "the conduction band's bottom", "reaction": "Cd_Ga(-1) + O_P(-1) → Cd_Ga–O_P(-2)", "binding_eV": {"HSE06": 0.22}}], "between_neutral_defects_in_HSE06": {"binding_eV": {"HSE06": 2.51}, "with_their_carriers_in_the_crystal": ["Cd_Ga(-1)"]}, "further_apart_in_r2SCAN": {"charge": 0, "about": "Some pairings beyond nearest neighbours, on the nearest pair's kinds of site, each relaxed once at its spin, with no search. A negative energy means that it's bound more strongly.", "pairings": [{"sites_apart_Å": 4.52, "energy_above_the_nearest_pair_eV": {"r2SCAN": 0.85}}]}}, "stable_charges_in_HSE06": [0, -2], "charge_transition_levels": [{"transition": "(0/-2)", "above_valence_band_eV": {"HSE06": 1.88, "r2SCAN": 1.56, "r2SCAN_in_the_large_cell": 1.56}, "below_conduction_band_in_HSE06_eV": 0.35}], "levels_of_metastable_charges_between": [{"transition": "(0/-1)", "above_valence_band_eV": {"HSE06": 1.89, "r2SCAN": 1.54, "r2SCAN_in_the_large_cell": 1.53}, "below_conduction_band_in_HSE06_eV": 0.35}, {"transition": "(-1/-2)", "above_valence_band_eV": {"HSE06": 1.88, "r2SCAN": 1.58, "r2SCAN_in_the_large_cell": 1.58}, "below_conduction_band_in_HSE06_eV": 0.36}], "parts_alone": {"Cd_Ga": {"stable_charges_in_HSE06": [-1], "charge_transition_levels": []}, "O_P": {"stable_charges_in_HSE06": [1, 0, -1], "charge_transition_levels": [{"transition": "(+1/0)", "above_valence_band_eV": {"HSE06": 1.38, "r2SCAN": 1.05, "r2SCAN_in_the_large_cell": 1.05}, "below_conduction_band_in_HSE06_eV": 0.85}, {"transition": "(0/-1)", "above_valence_band_eV": {"HSE06": 1.48, "r2SCAN": 1.21, "r2SCAN_in_the_large_cell": 1.2}, "below_conduction_band_in_HSE06_eV": 0.76}]}}, "states": [{"method": "HSE06, with r²SCAN's change to the finer mesh in its energy", "charge": 0, "stable_for_fermi_levels_eV": [0.0, 1.88], "net_spin_μB": 0, "structure": "One Cd lies on a 4-fold site of Ga, with 3 P at 2.49 Å and 1 O at 2.64 Å. One O lies 0.35 Å from a 4-fold site of P, with 3 Ga at 2.04 Å and 1 Cd at 2.64 Å. Those two atoms are 2.64 Å apart.", "energy_eV": {"HSE06": -4283.451}, "of_which_Kumagai_Oba_correction_eV": 0, "nearest_atoms": ["Cd 0.76 0.76 -0.76", "O -0.76 -0.76 0.76", "Ga -1.83 -1.83 -0.61", "Ga -1.83 0.62 1.83", "Ga 0.62 -1.83 1.83", "P -0.65 2.21 -2.21", "P 2.21 -0.65 -2.21", "P 2.21 2.21 0.65"]}, {"method": "HSE06, with r²SCAN's change to the finer mesh in its energy", "charge": -1, "stable_for_fermi_levels_eV": null, "net_spin_μB": 1, "structure": "One O lies 0.33 Å from a 4-fold site of P, with 3 Ga at 2.04 Å and 1 Cd at 2.43 Å. One Cd lies on a 4-fold site of Ga, with 1 O at 2.43 Å and 3 P at 2.52 Å. Those two atoms are 2.43 Å apart. Its largest moments, in μB, are 0.11 on Ga, 0.11 on Ga and 0.10 on Ga.", "energy_eV": {"HSE06": -4281.561}, "of_which_Kumagai_Oba_correction_eV": 0.097}, {"method": "HSE06, with r²SCAN's change to the finer mesh in its energy", "charge": -2, "stable_for_fermi_levels_eV": [1.88, 2.24], "net_spin_μB": 0, "structure": "One O lies 0.96 Å from a 4-fold site of P, with 2 Ga at 1.85 Å and 1 Cd at 2.33 Å. One Cd lies 0.66 Å from a 4-fold site of Ga, with 1 O at 2.33 Å, 3 P at 2.57 to 2.72 Å and 1 Ga at 2.80 Å. Those two atoms are 2.33 Å apart.", "energy_eV": {"HSE06": -4279.683}, "of_which_Kumagai_Oba_correction_eV": 0.415, "nearest_atoms": ["O -0.35 1.06 -0.35", "Cd 0.35 -1.06 0.35", "Ga -1.76 1.64 0.70", "Ga 0.70 1.64 -1.76", "P 2.15 -2.60 -0.63", "P -0.63 -2.60 2.15", "P 2.07 0.14 2.08", "Ga -1.63 -1.23 -1.62", "P -0.53 2.94 2.22", "P 2.22 2.94 -0.53"], "next_state_found": {"method": "HSE06, with r²SCAN's change to the finer mesh in its energy", "higher_by_eV": {"HSE06": 0.21}, "net_spin_μB": 0, "structure": "One O lies 0.87 Å from a 4-fold site of P, with 2 Ga at 1.84 to 1.90 Å and 1 Cd at 2.24 Å. One Cd lies on a 4-fold site of Ga, with 1 O at 2.24 Å and 3 P at 2.50 to 2.53 Å. Those two atoms are 2.24 Å apart. Of the host's other atoms, these have drawn together: Ga–Ga from 3.85 to 2.60 Å."}}], "search": {"charges_tried": [-4, -3, -2, -1, 0, 1, 2], "r2SCAN_relaxations_in_the_small_cell": 369, "r2SCAN_relaxations_in_the_main_cell": 35, "HSE06_relaxations": 9}, "host_crystal": {"lattice": "relaxed in r²SCAN", "primitive_cell_Å": ["2.7255 -2.7255 0.0000", "-2.7255 0.0000 -2.7255", "2.7255 2.7255 0.0000"], "atoms_Å": ["Ga 0.0000 0.0000 0.0000", "P 1.3628 -1.3628 -1.3627"], "static_permittivity_in_r2SCAN_xx_yy_zz": [11.4, 11.4, 11.4], "supercells": {"small": {"atoms": 64, "nearest_image_Å": 10.9}, "main": {"atoms": 216, "nearest_image_Å": 16.4, "matrix": [[-3, -6, -3], [-3, 0, 3], [-3, 0, -3]], "k_point": [0.23, -0.23, -0.25]}, "large": {"atoms": 512, "nearest_image_Å": 21.8}}}, "run_times": ["search of many r²SCAN relaxations, four at a time, in the small cell, 11 runs (64 atoms): 777 to 1,689 s each on 16 vCPUs (AMD EPYC).", "r²SCAN relaxation, in the main cell, 37 runs: 4 to 12 s each on one H100.", "HSE06 band edges, in the primitive cell (2 atoms): 6 s on 32 vCPUs (AMD EPYC).", "r²SCAN band edges, in the primitive cell, 2 runs (2 atoms): 5 to 24 s each on 32 vCPUs (AMD EPYC).", "HSE06 relaxation, in the main cell, 10 runs: 10 to 33 s each on one H100.", "r²SCAN single point, in the main cell on 2×2×2 k-points, 19 runs: 7 to 14 s each on one H100.", "r²SCAN single point, in the main cell, 5 runs: 4 to 6 s each on one H100.", "r²SCAN relaxation, in the large cell, 4 runs: 11 to 28 s each on one H100."]}